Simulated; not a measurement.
{"formula": "Ni3V2O8", "space_group": "Cmce", "property": "core-level binding energy in X-ray photoemission", "of": {"line": "V 2p3/2"}, "method": {"name": "HSE06 without the valence electrons' spin–orbit coupling, with a core electron taken out of one atom in a supercell of 104 atoms, and the valence electrons relaxed (ΔSCF)", "program": "dft", "known_error": "In our tests without moments, this calculation in HSE06 put 15 measured lines of elements past Ti too low by 0.4 to 2.8 eV, so only differences between one element's crystals should be set against measurements."}, "notes": ["Counted from the valence band's top, an energy tells as much of that top as of the atom's charge, and a spectrum that is counted from the Fermi level would lie higher.", "The energies are the calculation's own, with no measured line to set their scale. In the supercell, the DFT code's search for a lower state of the electrons was off. Satellites, vibrations and surfaces are left out.", "The remaining notes are on the crystal's structure and ground state.", "In our tests on oxides of divalent Mn or Ni, the gap in r²SCAN with a U was mostly too narrow, by up to 1.8 eV.", "r²SCAN+U can choose the wrong magnetic order, or give one to a crystal that really has none."], "caution": "Some of these results are doubtful; see the notes after them.", "values": {"binding_energy_from_the_valence_band_top_eV": 514.11, "counted_from": "the valence band's top"}, "structure": {"cell": {"a": 5.92, "b": 11.402, "c": 8.238}, "sites": [["Ni", "4a", 0, 0, 0], ["Ni", "8e", 0.25, 0.1304, 0.25], ["V", "8f", 0, 0.124, 0.6188], ["O", "8f", 0, -0.0004, 0.2459], ["O", "8f", 0, 0.2489, 0.2298], ["O", "16g", 0.2338, 0.1187, 0.4992]], "relaxed_in": "r²SCAN+U (U = 2.4 eV on Ni and 1 eV on V)", "starting_structure": "a measured one from the Crystallography Open Database"}, "ground_state": {"method": "r²SCAN+U", "program": "dft", "energy_above_hull_meV_per_atom": 0, "magnetic_order": "ferrimagnetic", "kind_of_order_is_decided_in_this_method": false}, "notes_on_the_results": {"notes": ["The same calculation in plain r²SCAN gives 517.18 eV. Part of that difference is the core's own, and alike in all of the element's crystals.", "The spins were started in the crystal's ferrimagnetic order, but without its U.", "The hole leaves the supercell charged. The DFT code adds 0.38 eV for its periodic images, with the electrons' permittivity of 5.1 to 5.2 that it gives in PBEsol+U.", "The DFT code warns that with the hole the electrons may not have ended in the intended state or in the lowest, so that energy is less sure.", "The remaining notes are on the crystal's structure and ground state.", "The magnetic order is undecided, since the lowest states are too close to rank with confidence.", "The gap depends on the order: in r²SCAN+U and on the same k-points, another state, with opposed spins and no net moment, has a gap that is 0.07 eV wider."]}, "run_times": {"this_property": ["HSE06 single point (26 atoms, 18 k-points, spin-polarised): 46 s on 16 vCPUs (AMD EPYC).", "PBEsol+U DFPT permittivity and Born charges with their ground state (26 atoms, 72 k-points, 288-point k-mesh for the field's response in a reduced basis, spin-polarised): 6.8 min on 32 vCPUs (AMD EPYC).", "pydefect, image-charge correction: 2 s on 4 vCPUs (AMD EPYC).", "HSE06 ΔSCF core-level binding energy from a ground state and a core-hole run (104 atoms, 4 k-points, spin-polarised): 71 min on 32 vCPUs (Intel Xeon).", "r²SCAN+U single point (26 atoms, 16 k-points, spin-polarised): 32 s on 4 vCPUs (AMD EPYC).", "r²SCAN single point (26 atoms, 16 k-points, spin-polarised): 33 s on 4 vCPUs (AMD EPYC).", "r²SCAN ΔSCF core-level binding energy from a ground state and a core-hole run (104 atoms, 4 k-points, spin-polarised): 3.3 min on 16 vCPUs (AMD EPYC).", "Together these used 43 vCPU-hours."]}}